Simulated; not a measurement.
{"formula": "HgZnF5", "space_group": "C2/c", "property": "plasma frequency and Fermi velocity", "method": {"name": "r²SCAN", "program": "The DFT code and BoltzTraP2 26.3.1", "known_error": "In our tests on 28 metals, its plasma frequencies missed the measured ones by 13% in the median and were mostly too high, most of all in the magnets Fe and FeSn, at 1.7 and 2.6 times the measured."}, "notes": ["BoltzTraP2 interpolated the bands from 320 irreducible k-points. The sums over the Fermi surface are at 300 K, without spin–orbit coupling. The plasma frequency is Drude's, unscreened. All electrons are taken to have one mean free path λ, which isn't calculated. Correlations that make electrons heavier are left out."], "caution": "The crystal's structure or ground state is in some doubt; see the notes after the results.", "structure": {"cell": {"a": 8.839, "b": 6.485, "c": 7.648, "beta": 115.69}, "sites": [["Hg", "4e", 0, 0.4511, 0.25], ["Zn", "4a", 0, 0, 0], ["F", "4e", 0, 0.0857, 0.25], ["F", "8f", 0.0221, 0.296, 0.9686], ["F", "8f", 0.2424, 0.0409, 0.629]], "relaxed_in": "r²SCAN", "starting_structure": "a calculated one from the Alexandria database"}, "values": {"plasma_frequency_eV": 2.06, "rms_fermi_velocity_1e5_m_per_s": 2.57, "resistivity_times_mean_free_path_1e-16_ohm_m2": 32.5, "lowest_plasma_frequency_eV": 1.05, "highest_plasma_frequency_eV": 3.17, "resistivity_times_mean_free_path_along_best_axis_1e-16_ohm_m2": 15.0, "resistivity_times_mean_free_path_along_worst_axis_1e-16_ohm_m2": 83.0}, "ground_state": {"method": "r²SCAN", "program": "dft", "energy_above_hull_meV_per_atom": 37, "magnetic_order": "none"}, "notes_on_the_results": {"notes": ["The plasma frequency is 3.17 eV at 3° from the normal to the bc plane, 1.27 at 3° from c and 1.05 along b, with a root mean square of 2.06. On their own k-mesh, these sums have 0.35 states per eV and atom at the Fermi level.", "The resistivity times λ is 15.0 × 10⁻¹⁶ Ω m² at 3° from the normal to the bc plane, 74.3 at 3° from c and 83.0 along b, with a harmonic mean of 32.5.", "The remaining notes are on the crystal's structure and ground state.", "By the formula's charges, there are holes on its Hg or its anions, which r²SCAN may spread too far. So the real crystal may have moments or a gap, as most other salts with such holes do in our calculations."]}, "run_times": {"this_property": ["r²SCAN single point with band energies, 3 runs (14 atoms, 245 k-points): from 15 s (bands at 113 k-points) to 24 s (bands at 320 k-points) on 16 vCPUs (Intel Xeon), summing to 54 s.", "BoltzTraP2, band interpolation and Boltzmann transport, 2 runs (14 atoms, 3 bands): 2 s (113 irreducible k-points) and 2 s (320 irreducible k-points) on 4 vCPUs (AMD EPYC).", "Together these used 15 vCPU-minutes."]}}